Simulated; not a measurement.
{"material": "amorphous Hf₀.₆Sm₀.₄O₁.₈ on GaN", "family": "amorphous insulators on GaN and silicon carbide", "design": {"channel": "GaN", "host": "Hf", "guest": "Sm", "share": 0.4, "nitrogen": 0}, "what": "one periodic stack of amorphous Hf₀.₆Sm₀.₄O₁.₈ and GaN(0001), with two interfaces", "formula": "Ga120Hf21Sm14H18N120O72", "method": "Quenched from the melt with the learned potential PET-MAD, and partly relaxed in r²SCAN (our DFT code) with the channel's inner planes held. The barriers use this stack's line-up, HSE06 edges for the channel, and dielectric-dependent PBE0 edges for the vibrating glass. The channel is two mirrored halves, whose backs are capped with hydrogen and face each other across a gap.", "check_against_measurements": {"summary": "Barriers for holes were compared with 18 photoemission values from three groups, mostly of simple oxides on GaN. A change of insulator within one group's values was 0.63 eV off, against 1.03 eV for predicting no change, but among the metal oxides alone it was hardly better than predicting no change. Barriers for electrons failed the same check (1.6 eV off, no better than no change), and oxynitrides, the interface's own dipole and the other properties are unchecked.", "properties": {"barrier for holes": {"bar": "missed, with an error in a change of 0.63 eV, where 0.5 was allowed and predicting no change gives 1.03", "least_change_taken_as_resolved": "0.65 eV"}}, "failed": {"barrier for electrons": "an error in a change of 1.63 eV, against a bar of 0.50 and 1.60 for predicting no change"}}, "caveats": ["The learned potential treated Sm as Y. DFT has Sm with its 4f shell in the core, so the edges leave out any 4f levels.", "The hybrid's gaps of these glasses can miss those of real films by about 2 eV either way. Silica's is 9.9 eV against a measured 8.9 (Afanas'ev and Stesmans, 2000), and MgO's barriers on GaN are 2.3 eV for holes and 0.1 for electrons, against a measured 1.2 and 2.8 (Supardan and colleagues, 2019)."], "caution": "Some of these results are doubtful; see the notes after them.", "against_photoemission": "This very pair wasn't compared. In the check's HfO₂ on GaN, the barrier for holes is 0.31 eV above the median of 2 series of measurements (whose values span 1.3 eV). This design may miss by another amount.", "quench_ps": 13.8, "barriers_ev": {"electrons": 1.6, "holes": 1.212}, "r2scan_gap_at_one_k_point_ev": 2.157, "largest_force_left_ev_angstrom": 0.054, "structure_from_learned_potential": {"lattice_angstrom": [[9.567, 5.524, 0.0], [-9.567, 5.524, 0.0], [0.0, 0.0, 44.438]], "sites_fractional": [["Ga", 0.9952, 0.4953, 0.632], ["Ga", 0.1573, 0.8225, 0.6334], ["Ga", 0.9989, 0.9943, 0.629], ["Ga", 0.1606, 0.3355, 0.6329], ["Ga", 0.3288, 0.6606, 0.6319], ["Ga", 0.3289, 0.1586, 0.633], ["Ga", 0.4869, 0.4877, 0.6284], ["Ga", 0.665, 0.829, 0.6318], ["Ga", 0.4949, 0.9916, 0.6307], ["Ga", 0.6612, 0.321, 0.6325], ["Ga", 0.8278, 0.6587, 0.6309], ["Ga", 0.8296, 0.1602, 0.6314], ["N", 0.1623, 0.6616, 0.6176], ["N", 0.3242, 0.9904, 0.6178], ["N", 0.1665, 0.1682, 0.6183], ["N", 0.3252, 0.4961, 0.6157], ["N", 0.4967, 0.8259, 0.6171], ["N", 0.4964, 0.3216, 0.6168], ["N", 0.6599, 0.6587, 0.6174], ["N", 0.8315, 0.9952, 0.6165], ["N", 0.6629, 0.1588, 0.6168], ["N", 0.8264, 0.4903, 0.6174], ["N", 0.9946, 0.8244, 0.6164], ["N", 0.9938, 0.3291, 0.617], ["Ga", 0.1664, 0.6665, 0.5735], ["Ga", 0.3317, 0.9987, 0.5736], ["Ga", 0.1678, 0.1683, 0.5737], ["Ga", 0.3316, 0.4998, 0.5725], ["Ga", 0.4995, 0.832, 0.5732], ["Ga", 0.5, 0.331, 0.573], ["Ga", 0.6662, 0.6661, 0.5732], ["Ga", 0.8328, 0.9996, 0.5729], ["Ga", 0.6666, 0.1662, 0.5731], ["Ga", 0.8324, 0.4981, 0.5734], ["Ga", 0.9999, 0.8318, 0.5728], ["Ga", 0.9995, 0.333, 0.5733], ["N", 0.0, 0.5, 0.5585], ["N", 0.1667, 0.8333, 0.5585], ["N", 0.0, 0.0, 0.5585], ["N", 0.1667, 0.3333, 0.5585], ["N", 0.3333, 0.6667, 0.5585], ["N", 0.3333, 0.1667, 0.5585], ["N", 0.5, 0.5, 0.5585], ["N", 0.6667, 0.8333, 0.5585], ["N", 0.5, 0.0, 0.5585], ["N", 0.6667, 0.3333, 0.5585], ["N", 0.8333, 0.6667, 0.5585], ["N", 0.8333, 0.1667, 0.5585], ["Ga", 0.0, 0.5, 0.5145], ["Ga", 0.1667, 0.8333, 0.5145], ["Ga", 0.0, 0.0, 0.5145], ["Ga", 0.1667, 0.3333, 0.5145], ["Ga", 0.3333, 0.6667, 0.5145], ["Ga", 0.3333, 0.1667, 0.5145], ["Ga", 0.5, 0.5, 0.5145], ["Ga", 0.6667, 0.8333, 0.5145], ["Ga", 0.5, 0.0, 0.5145], ["Ga", 0.6667, 0.3333, 0.5145], ["Ga", 0.8333, 0.6667, 0.5145], ["Ga", 0.8333, 0.1667, 0.5145], ["N", 0.1667, 0.6667, 0.5001], ["N", 0.3333, 1.0, 0.5001], ["N", 0.1667, 0.1667, 0.5001], ["N", 0.3333, 0.5, 0.5001], ["N", 0.5, 0.8333, 0.5001], ["N", 0.5, 0.3333, 0.5001], ["N", 0.6667, 0.6667, 0.5001], ["N", 0.8333, 1.0, 0.5001], ["N", 0.6667, 0.1667, 0.5001], ["N", 0.8333, 0.5, 0.5001], ["N", 0.0, 0.8333, 0.5001], ["N", 1.0, 0.3333, 0.5001], ["Ga", 0.1667, 0.6667, 0.4561], ["Ga", 0.3333, 1.0, 0.4561], ["Ga", 0.1667, 0.1667, 0.4561], ["Ga", 0.3333, 0.5, 0.4561], ["Ga", 0.5, 0.8333, 0.4561], ["Ga", 0.5, 0.3333, 0.4561], ["Ga", 0.6667, 0.6667, 0.4561], ["Ga", 0.8333, 1.0, 0.4561], ["Ga", 0.6667, 0.1667, 0.4561], ["Ga", 0.8333, 0.5, 0.4561], ["Ga", 0.0, 0.8333, 0.4561], ["Ga", 1.0, 0.3333, 0.4561], ["N", 0.0, 0.5, 0.4417], ["N", 0.1667, 0.8333, 0.4417], ["N", 0.0, 0.0, 0.4417], ["N", 0.1667, 0.3333, 0.4417], ["N", 0.3333, 0.6667, 0.4417], ["N", 0.3333, 0.1667, 0.4417], ["N", 0.5, 0.5, 0.4417], ["N", 0.6667, 0.8333, 0.4417], ["N", 0.5, 0.0, 0.4417], ["N", 0.6667, 0.3333, 0.4417], ["N", 0.8333, 0.6667, 0.4417], ["N", 0.8333, 0.1667, 0.4417], ["Ga", 0.0, 0.5, 0.3976], ["Ga", 0.1667, 0.8333, 0.3976], ["Ga", 0.0, 0.0, 0.3976], ["Ga", 0.1667, 0.3333, 0.3976], ["Ga", 0.3333, 0.6667, 0.3976], ["Ga", 0.3333, 0.1667, 0.3976], ["Ga", 0.5, 0.5, 0.3976], ["Ga", 0.6667, 0.8333, 0.3976], ["Ga", 0.5, 0.0, 0.3976], ["Ga", 0.6667, 0.3333, 0.3976], ["Ga", 0.8333, 0.6667, 0.3976], ["Ga", 0.8333, 0.1667, 0.3976], ["N", 0.1667, 0.6667, 0.3832], ["N", 0.3333, 1.0, 0.3832], ["N", 0.1667, 0.1667, 0.3832], ["N", 0.3333, 0.5, 0.3832], ["N", 0.5, 0.8333, 0.3832], ["N", 0.5, 0.3333, 0.3832], ["N", 0.6667, 0.6667, 0.3832], ["N", 0.8333, 1.0, 0.3832], ["N", 0.6667, 0.1667, 0.3832], ["N", 0.8333, 0.5, 0.3832], ["N", 0.0, 0.8333, 0.3832], ["N", 1.0, 0.3333, 0.3832], ["H", 0.3333, 1.0, 0.3603], ["H", 0.1667, 0.1667, 0.3603], ["H", 0.3333, 0.5, 0.3603], ["H", 0.5, 0.8333, 0.3603], ["H", 0.6667, 0.6667, 0.3603], ["H", 0.6667, 0.1667, 0.3603], ["H", 0.8333, 0.5, 0.3603], ["H", 0.0, 0.8333, 0.3603], ["H", 1.0, 0.3333, 0.3603], ["Ga", 0.0032, 0.501, 0.0012], ["Ga", 0.1671, 0.8343, 0.001], ["Ga", 0.998, 0.9966, 0.9989], ["Ga", 0.1735, 0.3368, 0.001], ["Ga", 0.3365, 0.6698, 0.998], ["Ga", 0.3339, 0.1698, 0.9998], ["Ga", 0.5021, 0.5013, 0.9994], ["Ga", 0.671, 0.8353, 0.0004], ["Ga", 0.5028, 0.004, 0.9996], ["Ga", 0.6661, 0.3311, 0.0042], ["Ga", 0.8367, 0.665, 0.0022], ["Ga", 0.836, 0.1671, 0.004], ["N", 0.1709, 0.6694, 0.0145], ["N", 0.3338, 0.0022, 0.0139], ["N", 0.164, 0.164, 0.0139], ["N", 0.3394, 0.5065, 0.0144], ["N", 0.502, 0.8357, 0.0133], ["N", 0.4984, 0.3347, 0.0152], ["N", 0.6689, 0.6668, 0.0143], ["N", 0.8361, 0.9996, 0.0154], ["N", 0.6679, 0.1652, 0.0164], ["N", 0.8365, 0.4985, 0.0159], ["N", 0.0018, 0.8341, 0.0149], ["N", 0.005, 0.3353, 0.0151], ["Ga", 0.168, 0.6673, 0.0584], ["Ga", 0.3337, 0.0005, 0.0581], ["Ga", 0.166, 0.1658, 0.058], ["Ga", 0.3347, 0.5017, 0.0582], ["Ga", 0.5, 0.8335, 0.0577], ["Ga", 0.4989, 0.3337, 0.0588], ["Ga", 0.6664, 0.6664, 0.0584], ["Ga", 0.8339, 0.9993, 0.0589], ["Ga", 0.6663, 0.1656, 0.0596], ["Ga", 0.8344, 0.5001, 0.0593], ["Ga", 0.0006, 0.834, 0.0587], ["Ga", 0.0013, 0.3341, 0.0589], ["N", 0.0, 0.5, 0.0728], ["N", 0.1667, 0.8333, 0.0728], ["N", 0.0, 0.0, 0.0728], ["N", 0.1667, 0.3333, 0.0728], ["N", 0.3333, 0.6667, 0.0728], ["N", 0.3333, 0.1667, 0.0728], ["N", 0.5, 0.5, 0.0728], ["N", 0.6667, 0.8333, 0.0728], ["N", 0.5, 0.0, 0.0728], ["N", 0.6667, 0.3333, 0.0728], ["N", 0.8333, 0.6667, 0.0728], ["N", 0.8333, 0.1667, 0.0728], ["Ga", 0.0, 0.5, 0.1169], ["Ga", 0.1667, 0.8333, 0.1169], ["Ga", 0.0, 0.0, 0.1169], ["Ga", 0.1667, 0.3333, 0.1169], ["Ga", 0.3333, 0.6667, 0.1169], ["Ga", 0.3333, 0.1667, 0.1169], ["Ga", 0.5, 0.5, 0.1169], ["Ga", 0.6667, 0.8333, 0.1169], ["Ga", 0.5, 0.0, 0.1169], ["Ga", 0.6667, 0.3333, 0.1169], ["Ga", 0.8333, 0.6667, 0.1169], ["Ga", 0.8333, 0.1667, 0.1169], ["N", 0.1667, 0.6667, 0.1313], ["N", 0.3333, 1.0, 0.1313], ["N", 0.1667, 0.1667, 0.1313], ["N", 0.3333, 0.5, 0.1313], ["N", 0.5, 0.8333, 0.1313], ["N", 0.5, 0.3333, 0.1313], ["N", 0.6667, 0.6667, 0.1313], ["N", 0.8333, 1.0, 0.1313], ["N", 0.6667, 0.1667, 0.1313], ["N", 0.8333, 0.5, 0.1313], ["N", 0.0, 0.8333, 0.1313], ["N", 1.0, 0.3333, 0.1313], ["Ga", 0.1667, 0.6667, 0.1753], ["Ga", 0.3333, 1.0, 0.1753], ["Ga", 0.1667, 0.1667, 0.1753], ["Ga", 0.3333, 0.5, 0.1753], ["Ga", 0.5, 0.8333, 0.1753], ["Ga", 0.5, 0.3333, 0.1753], ["Ga", 0.6667, 0.6667, 0.1753], ["Ga", 0.8333, 1.0, 0.1753], ["Ga", 0.6667, 0.1667, 0.1753], ["Ga", 0.8333, 0.5, 0.1753], ["Ga", 0.0, 0.8333, 0.1753], ["Ga", 1.0, 0.3333, 0.1753], ["N", 0.0, 0.5, 0.1897], ["N", 0.1667, 0.8333, 0.1897], ["N", 0.0, 0.0, 0.1897], ["N", 0.1667, 0.3333, 0.1897], ["N", 0.3333, 0.6667, 0.1897], ["N", 0.3333, 0.1667, 0.1897], ["N", 0.5, 0.5, 0.1897], ["N", 0.6667, 0.8333, 0.1897], ["N", 0.5, 0.0, 0.1897], ["N", 0.6667, 0.3333, 0.1897], ["N", 0.8333, 0.6667, 0.1897], ["N", 0.8333, 0.1667, 0.1897], ["Ga", 0.0, 0.5, 0.2338], ["Ga", 0.1667, 0.8333, 0.2338], ["Ga", 0.0, 0.0, 0.2338], ["Ga", 0.1667, 0.3333, 0.2338], ["Ga", 0.3333, 0.6667, 0.2338], ["Ga", 0.3333, 0.1667, 0.2338], ["Ga", 0.5, 0.5, 0.2338], ["Ga", 0.6667, 0.8333, 0.2338], ["Ga", 0.5, 0.0, 0.2338], ["Ga", 0.6667, 0.3333, 0.2338], ["Ga", 0.8333, 0.6667, 0.2338], ["Ga", 0.8333, 0.1667, 0.2338], ["N", 0.1667, 0.6667, 0.2482], ["N", 0.3333, 1.0, 0.2482], ["N", 0.1667, 0.1667, 0.2482], ["N", 0.3333, 0.5, 0.2482], ["N", 0.5, 0.8333, 0.2482], ["N", 0.5, 0.3333, 0.2482], ["N", 0.6667, 0.6667, 0.2482], ["N", 0.8333, 1.0, 0.2482], ["N", 0.6667, 0.1667, 0.2482], ["N", 0.8333, 0.5, 0.2482], ["N", 0.0, 0.8333, 0.2482], ["N", 1.0, 0.3333, 0.2482], ["H", 0.3333, 1.0, 0.2711], ["H", 0.1667, 0.1667, 0.2711], ["H", 0.3333, 0.5, 0.2711], ["H", 0.5, 0.8333, 0.2711], ["H", 0.6667, 0.6667, 0.2711], ["H", 0.6667, 0.1667, 0.2711], ["H", 0.8333, 0.5, 0.2711], ["H", 0.0, 0.8333, 0.2711], ["H", 1.0, 0.3333, 0.2711], ["O", 0.7465, 0.1459, 0.7913], ["O", 0.0352, 0.5105, 0.96], ["O", 0.6626, 0.3278, 0.9632], ["O", 0.7269, 0.6718, 0.9141], ["Hf", 0.1413, 0.9665, 0.7002], ["Hf", 0.5263, 0.9545, 0.8771], ["O", 0.5125, 0.5004, 0.9571], ["Hf", 0.331, 0.8641, 0.758], ["Sm", 0.9011, 0.1743, 0.8246], ["O", 0.2961, 0.825, 0.9016], ["O", 0.1031, 0.111, 0.7222], ["Hf", 0.1689, 0.527, 0.7042], ["O", 0.5329, 0.1237, 0.9026], ["O", 0.52, 0.3722, 0.9089], ["O", 0.8241, 0.707, 0.7968], ["O", 0.8343, 0.1574, 0.673], ["O", 0.9912, 0.6657, 0.9048], ["O", 0.1603, 0.8295, 0.9582], ["Sm", 0.7008, 0.6743, 0.7539], ["O", 0.3156, 0.1277, 0.676], ["Sm", 0.6815, 0.499, 0.8191], ["O", 0.204, 0.3588, 0.9605], ["O", 0.4842, 0.7514, 0.8778], ["Sm", 0.8367, 0.3098, 0.7037], ["O", 0.3007, 0.9852, 0.7266], ["O", 0.1894, 0.3933, 0.7319], ["O", 0.7752, 0.5511, 0.7297], ["O", 0.7894, 0.394, 0.9157], ["O", 0.0091, 0.9822, 0.6701], ["Sm", 0.5321, 0.6977, 0.9255], ["O", 0.9946, 0.5023, 0.6741], ["Hf", 0.6842, 0.1906, 0.9342], ["O", 0.8961, 0.9385, 0.899], ["O", 0.8857, 0.1666, 0.7351], ["Hf", 0.1683, 0.676, 0.9346], ["O", 0.7139, 0.8812, 0.7378], ["O", 0.5352, 0.5945, 0.7206], ["O", 0.6553, 0.1967, 0.7326], ["O", 0.3447, 0.4987, 0.9053], ["O", 0.0017, 0.5123, 0.7277], ["Hf", 0.0691, 0.2135, 0.7582], ["Sm", 0.3278, 0.02, 0.9299], ["Sm", 0.2623, 0.3322, 0.8189], ["O", 0.9557, 0.6286, 0.8459], ["O", 0.8477, 0.648, 0.9611], ["Sm", 0.503, 0.7642, 0.7038], ["O", 0.6843, 0.8451, 0.9591], ["O", 0.8437, 0.1874, 0.908], ["O", 0.5099, 0.0434, 0.9593], ["O", 0.3918, 0.0675, 0.7824], ["O", 0.2773, 0.5237, 0.8318], ["O", 0.628, 0.9491, 0.915], ["Hf", 0.9526, 0.6449, 0.7047], ["O", 0.2905, 0.6914, 0.7334], ["O", 0.6992, 0.3864, 0.8603], ["Sm", 0.0351, 0.3425, 0.931], ["O", 0.648, 0.2976, 0.6758], ["O", 0.4901, 0.9879, 0.6714], ["Hf", 0.8962, 0.4676, 0.8751], ["O", 0.1494, 0.3595, 0.6741], ["Sm", 0.8633, 0.0053, 0.6977], ["Hf", 0.3219, 0.3248, 0.9282], ["O", 0.4397, 0.4345, 0.6674], ["Hf", 0.9315, 0.7997, 0.9278], ["Sm", 0.6173, 0.4798, 0.6943], ["Hf", 0.6822, 0.0381, 0.7528], ["Hf", 0.4871, 0.109, 0.7026], ["O", 0.5066, 0.946, 0.727], ["O", 0.1185, 0.9221, 0.9047], ["Hf", 0.6837, 0.4888, 0.9351], ["O", 0.9808, 0.0525, 0.7888], ["O", 0.1603, 0.764, 0.7859], ["Hf", 0.8223, 0.011, 0.9313], ["O", 0.2276, 0.7154, 0.8477], ["O", 0.9976, 0.819, 0.7289], ["O", 0.8367, 0.1682, 0.9621], ["O", 0.119, 0.7991, 0.6758], ["O", 0.9587, 0.3844, 0.8437], ["O", 0.4426, 0.062, 0.8498], ["O", 0.1092, 0.2041, 0.9144], ["Sm", 0.285, 0.3091, 0.7005], ["O", 0.5511, 0.4799, 0.7809], ["Sm", 0.1077, 0.557, 0.8103], ["Hf", 0.1195, 0.7918, 0.8684], ["O", 0.4654, 0.2855, 0.7237], ["Hf", 0.4929, 0.2554, 0.8703], ["Sm", 0.0306, 0.878, 0.7952], ["O", 0.5069, 0.9147, 0.7841], ["Hf", 0.4613, 0.2734, 0.7683], ["O", 0.27, 0.2463, 0.7754], ["O", 0.4548, 0.3668, 0.8412], ["O", 0.8161, 0.6295, 0.6722], ["O", 0.1097, 0.5216, 0.8989], ["O", 0.3018, 0.1704, 0.893], ["O", 0.3256, 0.1815, 0.9582], ["Hf", 0.0926, 0.0719, 0.8805], ["O", 0.6684, 0.0417, 0.8459], ["O", 0.0745, 0.3389, 0.7934], ["O", 0.3215, 0.6509, 0.6736], ["O", 0.0899, 0.1921, 0.848], ["Hf", 0.292, 0.5975, 0.8719], ["O", 0.3384, 0.6871, 0.9554], ["O", 0.0949, 0.9322, 0.8449], ["Hf", 0.5536, 0.0884, 0.8102], ["O", 0.9616, 0.9601, 0.9575], ["O", 0.6805, 0.8412, 0.673], ["O", 0.6107, 0.2902, 0.8007]]}, "structure_after_r2scan": {"lattice_angstrom": [[9.567, 5.524, 0.0], [-9.567, 5.524, 0.0], [0.0, 0.0, 44.438]], "sites_fractional": [["Ga", 0.9983, 0.5003, 0.6317], ["Ga", 0.1603, 0.828, 0.6341], ["Ga", 0.0026, 0.9988, 0.6283], ["Ga", 0.1637, 0.3409, 0.6337], ["Ga", 0.329, 0.6641, 0.6303], ["Ga", 0.3329, 0.1658, 0.6327], ["Ga", 0.4872, 0.4911, 0.6266], ["Ga", 0.6675, 0.8297, 0.6308], ["Ga", 0.4968, 0.9956, 0.6307], ["Ga", 0.6643, 0.3255, 0.6314], ["Ga", 0.8331, 0.6643, 0.6298], ["Ga", 0.8315, 0.1627, 0.6305], ["N", 0.1632, 0.6672, 0.6171], ["N", 0.3268, 0.9951, 0.6181], ["N", 0.1697, 0.1736, 0.6181], ["N", 0.3253, 0.4996, 0.6148], ["N", 0.4994, 0.83, 0.6169], ["N", 0.4995, 0.3258, 0.6161], ["N", 0.6627, 0.6601, 0.6167], ["N", 0.8336, 0.9973, 0.6162], ["N", 0.6644, 0.1618, 0.6165], ["N", 0.8293, 0.4943, 0.617], ["N", 0.9991, 0.8294, 0.616], ["N", 0.9958, 0.3328, 0.617], ["Ga", 0.166, 0.6673, 0.5733], ["Ga", 0.3317, 0.9989, 0.5739], ["Ga", 0.1684, 0.1695, 0.5737], ["Ga", 0.3309, 0.4998, 0.572], ["Ga", 0.4999, 0.8328, 0.5731], ["Ga", 0.5001, 0.331, 0.5726], ["Ga", 0.6667, 0.6664, 0.5727], ["Ga", 0.8332, 1.0, 0.5726], ["Ga", 0.6665, 0.1663, 0.5729], ["Ga", 0.8328, 0.4986, 0.5732], ["Ga", 0.0007, 0.8325, 0.5726], ["Ga", 0.0001, 0.3337, 0.5734], ["N", 0.0, 0.5, 0.5585], ["N", 0.1667, 0.8333, 0.5585], ["N", 0.0, 0.0, 0.5585], ["N", 0.1667, 0.3333, 0.5585], ["N", 0.3333, 0.6667, 0.5585], ["N", 0.3333, 0.1667, 0.5585], ["N", 0.5, 0.5, 0.5585], ["N", 0.6667, 0.8333, 0.5585], ["N", 0.5, 0.0, 0.5585], ["N", 0.6667, 0.3333, 0.5585], ["N", 0.8333, 0.6667, 0.5585], ["N", 0.8333, 0.1667, 0.5585], ["Ga", 0.0, 0.5, 0.5145], ["Ga", 0.1667, 0.8333, 0.5145], ["Ga", 0.0, 0.0, 0.5145], ["Ga", 0.1667, 0.3333, 0.5145], ["Ga", 0.3333, 0.6667, 0.5145], ["Ga", 0.3333, 0.1667, 0.5145], ["Ga", 0.5, 0.5, 0.5145], ["Ga", 0.6667, 0.8333, 0.5145], ["Ga", 0.5, 0.0, 0.5145], ["Ga", 0.6667, 0.3333, 0.5145], ["Ga", 0.8333, 0.6667, 0.5145], ["Ga", 0.8333, 0.1667, 0.5145], ["N", 0.1667, 0.6667, 0.5001], ["N", 0.3333, 1.0, 0.5001], ["N", 0.1667, 0.1667, 0.5001], ["N", 0.3333, 0.5, 0.5001], ["N", 0.5, 0.8333, 0.5001], ["N", 0.5, 0.3333, 0.5001], ["N", 0.6667, 0.6667, 0.5001], ["N", 0.8333, 1.0, 0.5001], ["N", 0.6667, 0.1667, 0.5001], ["N", 0.8333, 0.5, 0.5001], ["N", 0.0, 0.8333, 0.5001], ["N", 1.0, 0.3333, 0.5001], ["Ga", 0.1667, 0.6667, 0.4561], ["Ga", 0.3333, 1.0, 0.4561], ["Ga", 0.1667, 0.1667, 0.4561], ["Ga", 0.3333, 0.5, 0.4561], ["Ga", 0.5, 0.8333, 0.4561], ["Ga", 0.5, 0.3333, 0.4561], ["Ga", 0.6667, 0.6667, 0.4561], ["Ga", 0.8333, 1.0, 0.4561], ["Ga", 0.6667, 0.1667, 0.4561], ["Ga", 0.8333, 0.5, 0.4561], ["Ga", 0.0, 0.8333, 0.4561], ["Ga", 1.0, 0.3333, 0.4561], ["N", 0.0, 0.5, 0.4417], ["N", 0.1667, 0.8333, 0.4417], ["N", 0.0, 0.0, 0.4417], ["N", 0.1667, 0.3333, 0.4417], ["N", 0.3333, 0.6667, 0.4417], ["N", 0.3333, 0.1667, 0.4417], ["N", 0.5, 0.5, 0.4417], ["N", 0.6667, 0.8333, 0.4417], ["N", 0.5, 0.0, 0.4417], ["N", 0.6667, 0.3333, 0.4417], ["N", 0.8333, 0.6667, 0.4417], ["N", 0.8333, 0.1667, 0.4417], ["Ga", 0.0, 0.5, 0.3976], ["Ga", 0.1667, 0.8333, 0.3976], ["Ga", 0.0, 0.0, 0.3976], ["Ga", 0.1667, 0.3333, 0.3976], ["Ga", 0.3333, 0.6667, 0.3976], ["Ga", 0.3333, 0.1667, 0.3976], ["Ga", 0.5, 0.5, 0.3976], ["Ga", 0.6667, 0.8333, 0.3976], ["Ga", 0.5, 0.0, 0.3976], ["Ga", 0.6667, 0.3333, 0.3976], ["Ga", 0.8333, 0.6667, 0.3976], ["Ga", 0.8333, 0.1667, 0.3976], ["N", 0.1667, 0.6667, 0.3832], ["N", 0.3333, 1.0, 0.3832], ["N", 0.1667, 0.1667, 0.3832], ["N", 0.3333, 0.5, 0.3832], ["N", 0.5, 0.8333, 0.3832], ["N", 0.5, 0.3333, 0.3832], ["N", 0.6667, 0.6667, 0.3832], ["N", 0.8333, 1.0, 0.3832], ["N", 0.6667, 0.1667, 0.3832], ["N", 0.8333, 0.5, 0.3832], ["N", 0.0, 0.8333, 0.3832], ["N", 1.0, 0.3333, 0.3832], ["H", 0.3333, 1.0, 0.3603], ["H", 0.1667, 0.1667, 0.3603], ["H", 0.3333, 0.5, 0.3603], ["H", 0.5, 0.8333, 0.3603], ["H", 0.6667, 0.6667, 0.3603], ["H", 0.6667, 0.1667, 0.3603], ["H", 0.8333, 0.5, 0.3603], ["H", 0.0, 0.8333, 0.3603], ["H", 1.0, 0.3333, 0.3603], ["Ga", 0.0039, 0.5034, 0.0009], ["Ga", 0.1665, 0.8351, 0.0008], ["Ga", 0.9982, 0.9983, 0.9987], ["Ga", 0.1749, 0.3386, 0.001], ["Ga", 0.3362, 0.6714, 0.9979], ["Ga", 0.3345, 0.1727, 0.0001], ["Ga", 0.5027, 0.5033, 0.9993], ["Ga", 0.6718, 0.8375, 0.0001], ["Ga", 0.505, 0.006, 0.9997], ["Ga", 0.6666, 0.3331, 0.0042], ["Ga", 0.8373, 0.6674, 0.0021], ["Ga", 0.8368, 0.169, 0.0035], ["N", 0.1714, 0.6713, 0.0145], ["N", 0.3346, 0.0036, 0.0135], ["N", 0.1643, 0.1654, 0.0141], ["N", 0.3402, 0.5087, 0.0144], ["N", 0.5026, 0.8369, 0.0133], ["N", 0.4996, 0.337, 0.0154], ["N", 0.6696, 0.6689, 0.0143], ["N", 0.8368, 0.0018, 0.0153], ["N", 0.6698, 0.1678, 0.0164], ["N", 0.8372, 0.5007, 0.0158], ["N", 0.0023, 0.8362, 0.0149], ["N", 0.006, 0.3374, 0.0148], ["Ga", 0.1681, 0.6675, 0.0583], ["Ga", 0.3337, 0.0006, 0.0579], ["Ga", 0.1657, 0.1659, 0.0581], ["Ga", 0.3349, 0.5021, 0.0582], ["Ga", 0.5, 0.8335, 0.0576], ["Ga", 0.4991, 0.334, 0.0589], ["Ga", 0.6664, 0.6667, 0.0583], ["Ga", 0.834, 0.9996, 0.0588], ["Ga", 0.6665, 0.166, 0.0595], ["Ga", 0.8345, 0.5004, 0.0592], ["Ga", 0.0006, 0.8344, 0.0586], ["Ga", 0.0013, 0.3343, 0.0587], ["N", 0.0, 0.5, 0.0728], ["N", 0.1667, 0.8333, 0.0728], ["N", 0.0, 0.0, 0.0728], ["N", 0.1667, 0.3333, 0.0728], ["N", 0.3333, 0.6667, 0.0728], ["N", 0.3333, 0.1667, 0.0728], ["N", 0.5, 0.5, 0.0728], ["N", 0.6667, 0.8333, 0.0728], ["N", 0.5, 0.0, 0.0728], ["N", 0.6667, 0.3333, 0.0728], ["N", 0.8333, 0.6667, 0.0728], ["N", 0.8333, 0.1667, 0.0728], ["Ga", 0.0, 0.5, 0.1169], ["Ga", 0.1667, 0.8333, 0.1169], ["Ga", 0.0, 0.0, 0.1169], ["Ga", 0.1667, 0.3333, 0.1169], ["Ga", 0.3333, 0.6667, 0.1169], ["Ga", 0.3333, 0.1667, 0.1169], ["Ga", 0.5, 0.5, 0.1169], ["Ga", 0.6667, 0.8333, 0.1169], ["Ga", 0.5, 0.0, 0.1169], ["Ga", 0.6667, 0.3333, 0.1169], ["Ga", 0.8333, 0.6667, 0.1169], ["Ga", 0.8333, 0.1667, 0.1169], ["N", 0.1667, 0.6667, 0.1313], ["N", 0.3333, 1.0, 0.1313], ["N", 0.1667, 0.1667, 0.1313], ["N", 0.3333, 0.5, 0.1313], ["N", 0.5, 0.8333, 0.1313], ["N", 0.5, 0.3333, 0.1313], ["N", 0.6667, 0.6667, 0.1313], ["N", 0.8333, 1.0, 0.1313], ["N", 0.6667, 0.1667, 0.1313], ["N", 0.8333, 0.5, 0.1313], ["N", 0.0, 0.8333, 0.1313], ["N", 1.0, 0.3333, 0.1313], ["Ga", 0.1667, 0.6667, 0.1753], ["Ga", 0.3333, 1.0, 0.1753], ["Ga", 0.1667, 0.1667, 0.1753], ["Ga", 0.3333, 0.5, 0.1753], ["Ga", 0.5, 0.8333, 0.1753], ["Ga", 0.5, 0.3333, 0.1753], ["Ga", 0.6667, 0.6667, 0.1753], ["Ga", 0.8333, 1.0, 0.1753], ["Ga", 0.6667, 0.1667, 0.1753], ["Ga", 0.8333, 0.5, 0.1753], ["Ga", 0.0, 0.8333, 0.1753], ["Ga", 1.0, 0.3333, 0.1753], ["N", 0.0, 0.5, 0.1897], ["N", 0.1667, 0.8333, 0.1897], ["N", 0.0, 0.0, 0.1897], ["N", 0.1667, 0.3333, 0.1897], ["N", 0.3333, 0.6667, 0.1897], ["N", 0.3333, 0.1667, 0.1897], ["N", 0.5, 0.5, 0.1897], ["N", 0.6667, 0.8333, 0.1897], ["N", 0.5, 0.0, 0.1897], ["N", 0.6667, 0.3333, 0.1897], ["N", 0.8333, 0.6667, 0.1897], ["N", 0.8333, 0.1667, 0.1897], ["Ga", 0.0, 0.5, 0.2338], ["Ga", 0.1667, 0.8333, 0.2338], ["Ga", 0.0, 0.0, 0.2338], ["Ga", 0.1667, 0.3333, 0.2338], ["Ga", 0.3333, 0.6667, 0.2338], ["Ga", 0.3333, 0.1667, 0.2338], ["Ga", 0.5, 0.5, 0.2338], ["Ga", 0.6667, 0.8333, 0.2338], ["Ga", 0.5, 0.0, 0.2338], ["Ga", 0.6667, 0.3333, 0.2338], ["Ga", 0.8333, 0.6667, 0.2338], ["Ga", 0.8333, 0.1667, 0.2338], ["N", 0.1667, 0.6667, 0.2482], ["N", 0.3333, 1.0, 0.2482], ["N", 0.1667, 0.1667, 0.2482], ["N", 0.3333, 0.5, 0.2482], ["N", 0.5, 0.8333, 0.2482], ["N", 0.5, 0.3333, 0.2482], ["N", 0.6667, 0.6667, 0.2482], ["N", 0.8333, 1.0, 0.2482], ["N", 0.6667, 0.1667, 0.2482], ["N", 0.8333, 0.5, 0.2482], ["N", 0.0, 0.8333, 0.2482], ["N", 1.0, 0.3333, 0.2482], ["H", 0.3333, 1.0, 0.2711], ["H", 0.1667, 0.1667, 0.2711], ["H", 0.3333, 0.5, 0.2711], ["H", 0.5, 0.8333, 0.2711], ["H", 0.6667, 0.6667, 0.2711], ["H", 0.6667, 0.1667, 0.2711], ["H", 0.8333, 0.5, 0.2711], ["H", 0.0, 0.8333, 0.2711], ["H", 1.0, 0.3333, 0.2711], ["O", 0.7468, 0.1547, 0.7917], ["O", 0.0337, 0.5167, 0.9599], ["O", 0.6642, 0.331, 0.9633], ["O", 0.7309, 0.6739, 0.9133], ["Hf", 0.1574, 0.9927, 0.6996], ["Hf", 0.5232, 0.9542, 0.8769], ["O", 0.515, 0.504, 0.957], ["Hf", 0.3314, 0.884, 0.7578], ["Sm", 0.9039, 0.1736, 0.8262], ["O", 0.2965, 0.8232, 0.9008], ["O", 0.1046, 0.1283, 0.7201], ["Hf", 0.1658, 0.548, 0.7033], ["O", 0.5386, 0.126, 0.9028], ["O", 0.5232, 0.3789, 0.909], ["O", 0.8088, 0.7113, 0.796], ["O", 0.8318, 0.155, 0.6718], ["O", 0.9879, 0.6677, 0.9045], ["O", 0.1547, 0.8291, 0.958], ["Sm", 0.6549, 0.6725, 0.7572], ["O", 0.3312, 0.1428, 0.6753], ["Sm", 0.6838, 0.5033, 0.8207], ["O", 0.2091, 0.3616, 0.9609], ["O", 0.4807, 0.7515, 0.8755], ["Sm", 0.8472, 0.32, 0.703], ["O", 0.3158, 0.0209, 0.7279], ["O", 0.1629, 0.407, 0.7322], ["O", 0.7751, 0.6005, 0.7299], ["O", 0.7902, 0.3973, 0.9156], ["O", 0.0193, 0.9898, 0.6689], ["Sm", 0.5304, 0.6995, 0.9246], ["O", 0.9989, 0.5175, 0.6734], ["Hf", 0.6888, 0.1959, 0.9344], ["O", 0.8998, 0.943, 0.8982], ["O", 0.8807, 0.1677, 0.7347], ["Hf", 0.1663, 0.6789, 0.934], ["O", 0.698, 0.8846, 0.7376], ["O", 0.4943, 0.5815, 0.7195], ["O", 0.6604, 0.213, 0.7331], ["O", 0.3322, 0.494, 0.9041], ["O", 0.9977, 0.5363, 0.7277], ["Hf", 0.0652, 0.2198, 0.7576], ["Sm", 0.3306, 0.0229, 0.9307], ["Sm", 0.2828, 0.3474, 0.8157], ["O", 0.9442, 0.6285, 0.8457], ["O", 0.8476, 0.653, 0.9611], ["Sm", 0.4978, 0.788, 0.7009], ["O", 0.6871, 0.8507, 0.959], ["O", 0.8434, 0.1875, 0.907], ["O", 0.5186, 0.0454, 0.9595], ["O", 0.3859, 0.0744, 0.7846], ["O", 0.2861, 0.5378, 0.8294], ["O", 0.6303, 0.9472, 0.9134], ["Hf", 0.9578, 0.6733, 0.7066], ["O", 0.2874, 0.7139, 0.7313], ["O", 0.7016, 0.3708, 0.8593], ["Sm", 0.0411, 0.3484, 0.93], ["O", 0.6545, 0.3089, 0.6747], ["O", 0.4975, 0.994, 0.6716], ["Hf", 0.8979, 0.471, 0.8751], ["O", 0.1509, 0.3745, 0.6741], ["Sm", 0.8651, 0.0037, 0.698], ["Hf", 0.3239, 0.3276, 0.9282], ["O", 0.4356, 0.4406, 0.6651], ["Hf", 0.9335, 0.804, 0.9275], ["Sm", 0.6252, 0.5033, 0.6914], ["Hf", 0.6825, 0.0517, 0.7531], ["Hf", 0.497, 0.1273, 0.7016], ["O", 0.5071, 0.966, 0.7274], ["O", 0.1191, 0.9223, 0.9037], ["Hf", 0.687, 0.4932, 0.9356], ["O", 0.9708, 0.0585, 0.7873], ["O", 0.1601, 0.7731, 0.7839], ["Hf", 0.8239, 0.0136, 0.9306], ["O", 0.2219, 0.7183, 0.8467], ["O", 0.0247, 0.8493, 0.7307], ["O", 0.8388, 0.1711, 0.9615], ["O", 0.131, 0.8169, 0.6769], ["O", 0.9684, 0.3928, 0.8444], ["O", 0.4404, 0.0655, 0.8502], ["O", 0.1124, 0.2027, 0.9143], ["Sm", 0.3009, 0.3474, 0.7051], ["O", 0.5179, 0.4672, 0.7844], ["Sm", 0.1058, 0.5599, 0.8072], ["Hf", 0.1133, 0.7927, 0.8674], ["O", 0.4856, 0.3074, 0.723], ["Hf", 0.4971, 0.2571, 0.8717], ["Sm", 0.0228, 0.8807, 0.7916], ["O", 0.5042, 0.9256, 0.784], ["Hf", 0.4604, 0.2719, 0.7668], ["O", 0.2664, 0.2504, 0.7693], ["O", 0.4643, 0.3751, 0.8441], ["O", 0.8335, 0.6508, 0.6711], ["O", 0.1071, 0.5291, 0.8977], ["O", 0.3058, 0.1717, 0.8939], ["O", 0.3299, 0.1895, 0.9589], ["Hf", 0.0992, 0.0755, 0.88], ["O", 0.6622, 0.0395, 0.8452], ["O", 0.0762, 0.343, 0.793], ["O", 0.3147, 0.6605, 0.6715], ["O", 0.1072, 0.1987, 0.8471], ["Hf", 0.2881, 0.6008, 0.8701], ["O", 0.3346, 0.6883, 0.9554], ["O", 0.0916, 0.9329, 0.8441], ["Hf", 0.5545, 0.0966, 0.8109], ["O", 0.9644, 0.9649, 0.9572], ["O", 0.6818, 0.8293, 0.6718], ["O", 0.6139, 0.2972, 0.7979]]}, "definitions": "The barrier for holes is the channel's valence edge less the insulator's, and that for electrons is the insulator's conduction edge less the channel's. By our own rule, the glass's valence edge passes over one filled level for every 20 anions, which in oxides usually puts it 0.2 to 0.7 eV under the highest, and with nitrogen can put it further. Its conduction edge passes over up to as many empty levels that are spread over fewer than ten atoms.", "notes_on_the_results": {"known_limit": "Against 12 measured cases on GaN and SiC, ten of this method's conduction edges were within about 0.8 eV, as often high as low. MgO's was about 3 eV too low, and that of an oxide of Al and Ti 1.5 eV too high. So a change in the barrier for electrons between insulators was no better than predicting none. Where our DFT code holds a lanthanide's 4f shell in the core, it uses pslibrary's PAW files with an added f projector. That projector was set by agreement with VASP, so a repeat in VASP isn't wholly independent. "}, "run_times": ["r²SCAN and HSE06 on the channel's crystal in our DFT code (4 atoms): 11 s on 16 vCPUs (Intel Xeon).", "melt, quench and vibrations of the glass with PET-MAD, 6 runs (98 atoms): 1,818 to 1,900 s each on 4 vCPUs (AMD EPYC).", "r²SCAN relaxation of the glass in our DFT code, 6 runs (98 atoms): 141 to 737 s each on 16 vCPUs (AMD EPYC, Intel Xeon).", "levels of the glass in our DFT code, once with HSE06 and twice with dielectric-dependent PBE0, 6 runs (98 atoms): 332 to 904 s each on 16 vCPUs (AMD EPYC, Intel Xeon).", "melt and quench of the insulator on the channel with PET-MAD, 10 runs (275 atoms): 1,096 to 1,987 s each on 16 vCPUs (AMD EPYC).", "r²SCAN relaxation of the stack in our DFT code, 10 runs (365 atoms): 482 to 987 s each on 16 vCPUs (AMD EPYC, Intel Xeon)."]}